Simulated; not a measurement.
{"formula": "Cu2MgSiSe2S2", "space_group": "Fmm2", "property": "point defect", "of": {"defect": "Si vacancy"}, "method": {"name": "HSE06 supercell at one k-point, with the atoms held where r²SCAN left them after a search in PBEsol, and corrected for its size", "program": "VASP 6.6.1, with our DFT code for the band gap and the permittivities, and pydefect 0.10.1 for the correction"}, "notes": ["Charges from +2 to −4 were calculated, in a supercell of 48 atoms whose images lie 10.2 Å apart. There, at one mean-value k-point, away from Γ, VASP relaxed 48 defect structures with PBEsol, and then, with r²SCAN, the best at each charge that the defect held. A relaxation stops, often at its first step in the second functional, once it is predicted to gain under 4 meV more in the first or 8 meV in the second, and that gain is counted. One that runs out of steps may have up to 50 meV left. The size correction (after Kumagai and Oba) uses a static permittivity of 8.5 to 8.9 by axis.", "The remaining notes are on the crystal's structure and ground state.", "r²SCAN puts Cu's and Ag's filled d levels too high, so such a compound's gap is typically 0.6 to 1.1 eV too narrow, and can close."], "caution": "Some of these results are doubtful; see the notes after them.", "structure": {"cell": {"a": 7.811, "b": 7.832, "c": 10.548}, "sites": [["Cu", "8b", 0.25, 0.25, 0], ["Mg", "4a", 0, 0, 0.2234], ["Si", "4a", 0, 0, 0.7328], ["Se", "8c", 0, 0.2318, 0.864], ["S", "8d", 0.2214, 0, 0.6101]], "relaxed_in": "r²SCAN", "starting_structure": "a calculated one from the Open Quantum Materials Database"}, "values": {"host_band_gap_eV": 2.41, "stable_charges": [2, 1, 0, -1, -2, -3, -4], "transition_levels": [{"charges": "+2/+1", "above_valence_band_eV": 0.4, "below_conduction_band_eV": 2.01}, {"charges": "+1/0", "above_valence_band_eV": 0.82, "below_conduction_band_eV": 1.59}, {"charges": "0/-1", "above_valence_band_eV": 0.94, "below_conduction_band_eV": 1.47}, {"charges": "-1/-2", "above_valence_band_eV": 1.18, "below_conduction_band_eV": 1.23}, {"charges": "-2/-3", "above_valence_band_eV": 1.4, "below_conduction_band_eV": 1.01}, {"charges": "-3/-4", "above_valence_band_eV": 2.37, "below_conduction_band_eV": 0.04}]}, "ground_state": {"method": "r²SCAN", "program": "our DFT code", "energy_above_hull_meV_per_atom": 25, "magnetic_order": "none"}, "notes_on_the_results": {"notes": ["VASP then ran HSE06 on seven of the defect's structures and on the perfect cell, with the atoms held. Those are the states that were stable in r²SCAN or might become so, and the hybrid hasn't tested any other charge. The valence-band top is the perfect cell's highest level, moved by r²SCAN's step from its k-point to the true top, and the gap of 2.4 eV is HSE06's by our DFT code.", "As the Fermi level rises through the gap, the defect's charge goes from +2 to +1, then 0, then −1, then −2, then −3, then −4. (+2/+1) lies 0.40 eV above the valence-band top and 2.01 eV below the conduction-band bottom. (+1/0) lies 0.82 eV above the valence-band top and 1.59 eV below the conduction-band bottom. (0/−1) lies 0.94 eV above the valence-band top and 1.47 eV below the conduction-band bottom. (−1/−2) lies 1.18 eV above the valence-band top and 1.23 eV below the conduction-band bottom. (−2/−3) lies 1.40 eV above the valence-band top and 1.01 eV below the conduction-band bottom. (−3/−4) lies 2.37 eV above the valence-band top and 0.04 eV below the conduction-band bottom.", "Counting from the valence-band top, the study from r²SCAN's energies, in the same gap, has (+2/−1) unsettled at 0.48 eV; (−1/−2) at 1.42 eV; (−2/−3) at 1.75 eV. Not all of that study's levels are settled.", "At a charge of −4, its 2 nearest S (at first 2.16 Å away) move about 0.1 Å outwards, and its 2 nearest Se (at first 2.28 Å away) move about 0.05 Å inwards. At a charge of −3, with one unpaired electron and 55% of the atoms' spin on two Se, its 2 nearest S (at first 2.16 Å away) move about 0.05 Å outwards, and its 2 nearest Se (at first 2.28 Å away) move about 0.05 Å inwards. At a charge of −2, its 2 nearest S (at first 2.16 Å away) move about 0.05 Å outwards, and its 2 nearest Se (at first 2.28 Å away) move about 0.15 Å inwards. At a charge of −1, with one unpaired electron and 64% of the atoms' spin on one S and two Cu, its 2 nearest S (at first 2.16 Å away) move about 0.1 Å outwards, and its 2 nearest Se (at first 2.28 Å away) move about 0.15 Å inwards. At a charge of 0, one Se atom nearby moves 2.7 Å, into the empty site, and then has 2 S at 2.43 to 2.51 Å and 1 Se at 2.54 Å.", "At a charge of +2 and 0 at least one starting structure didn't settle, or rearranged the whole cell, and is left out. At a charge of −2 or above, the vacancy's holes can bond the anions around it in many ways. So further starting structures brought those anions together, or moved one towards the empty site. The most promising new structures, if any, were also relaxed in r²SCAN, and count where it finds them clearly lower. A still lower one isn't ruled out. That near the conduction-band bottom, and at so high a charge, (−3/−4) may not lie in the gap at all, given the error of the correction for the cell's size.", "At a charge of 0 it has in effect become Se on Si's site beside a vacancy of Se. No barrier to that change was calculated, so a plain vacancy may persist, with other levels. Only the nearest neighbours are listed, so longer bonds may be left out.", "The charges 0 and −2 are stable by 0.11 eV at most, which is within this method's error, so they may not all be stable. HSE06 often makes so wide a gap too narrow, by a few tenths of an eV or, in the widest, by over 2 eV, so levels may lie further from one edge or both than is given, and one just inside the true gap may be missed."], "on_the_method": {"known_error": "This sort of defect wasn't checked systematically, but donors' levels deeper than 0.1 eV were 0.3 eV from measured ones on average, and anion vacancies' 0.5 eV."}}, "run_times": {"this_property": ["Our DFT code, r²SCAN single point (8 atoms, 4×4×4 k-mesh): 8 s on 4 vCPUs (AMD EPYC).", "Our DFT code, HSE06 single point with band energies (8 atoms, 4×4×4 k-mesh, bands at 3 k-points): 46 s on 16 vCPUs (AMD EPYC).", "Our DFT code, r²SCAN single point with band energies (8 atoms, 128 k-points, bands at 4 k-points): 9 s on 4 vCPUs (AMD EPYC).", "Our DFT code, r²SCAN DFPT Γ-point phonons, permittivity and Born charges with their ground state (8 atoms, 96 k-points, further k-points of its own for the field's response): 42 s on 16 vCPUs (AMD EPYC).", "pydefect, finite-size charge corrections, 56 runs: 2 to 3 s each on 4 vCPUs (AMD EPYC), summing to 2.3 min.", "Its runs, timed or not, include those on the perfect crystal, and the semilocal search for the defect's structures."]}}